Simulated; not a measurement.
{"formula": "Ca2AlNbO6", "space_group": "P2_1/c", "property": "elastic stiffness", "method": {"name": "r²SCAN, from the stresses under strains of about 1% with the atoms relaxed, at 0 K", "program": "dft", "known_error": "In our tests of r²SCAN on semiconductors and insulators without moments, the bulk modulus was typically 6% from the measured one (167 crystals), and the shear modulus 4%, mostly too high (57)."}, "notes": ["The constants are the independent ones, in Voigt's notation, with x along a and y in the plane of a and b.", "The first three moduli are a polycrystal's, as Hill's means of Reuss's and Voigt's bounds, and they give the sound speeds and the Debye temperature. The hydrostatic bulk modulus is a single crystal's, in the limit of zero pressure. The minimum conductivity is Cahill's estimate of what vibrations alone would carry in the same solid fully disordered, at high temperature, and isn't the crystal's.", "An elastically stable crystal can still have unstable vibrations.", "The remaining notes are on the crystal's structure and ground state.", "In a wide-gap oxide of Ti, V, Nb, Ta, Mo or W, the gap in r²SCAN is typically 0 to 15% below the measured edge of absorption, by our tests."], "structure": {"cell": {"a": 5.36, "b": 5.425, "c": 9.297, "beta": 125.07}, "sites": [["Ca", "4e", 0.2413, 0.0369, 0.749], ["Al", "2a", 0, 0, 0], ["Nb", "2d", 0.5, 0, 0.5], ["O", "4e", 0.1698, 0.2171, 0.4625], ["O", "4e", 0.2449, 0.7085, 0.462], ["O", "4e", 0.3172, 0.0164, 0.245]], "relaxed_in": "r²SCAN", "starting_structure": "a calculated one from the Open Quantum Materials Database"}, "values": {"bulk_modulus_GPa": 189, "shear_modulus_GPa": 111, "young_modulus_GPa": 277, "poisson_ratio": 0.26, "elastically_stable": true, "elastic_constants_GPa": {"C11": 328, "C12": 119, "C13": 121, "C22": 324, "C23": 119, "C33": 329, "C44": 130, "C55": 118, "C66": 100, "C15": 4.3, "C25": 3.4, "C35": -4.9, "C46": 5.3}, "density_g_per_cm3": 4.44, "hydrostatic_bulk_modulus_GPa": 189, "bulk_modulus_bounds_GPa": [189, 189], "shear_modulus_bounds_GPa": [110, 111], "universal_anisotropy_index": 0.06, "bulk_over_shear_modulus": 1.71, "young_moduli_along_x_y_z_GPa": [263, 261, 264], "linear_compressibilities_along_x_y_z_per_TPa": [1.75, 1.8, 1.74], "longitudinal_sound_speed_km_per_s": 8.7, "transverse_sound_speed_km_per_s": 4.99, "mean_sound_speed_km_per_s": 5.54, "debye_temperature_K": 740, "minimum_lattice_thermal_conductivity_W_per_m_K": 2.1}, "ground_state": {"method": "r²SCAN", "program": "dft", "energy_above_hull_meV_per_atom": 0, "magnetic_order": "none"}, "run_times": {"this_property": ["r²SCAN relaxation in a fixed cell for the elastic constants, 9 runs (20 atoms, 90 k-points): from 8 s (1 step) to 21 s (4 steps) on 16 vCPUs (AMD EPYC), summing to 2.4 min."]}}